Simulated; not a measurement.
{"step": "Rh(acac)(cod)* → Rh(cod)* + acac*", "covered_by": "H*, 20 in the cell, or 11.2 a nm²", "abbreviations": {"acac": "acetylacetonate, C5H7O2", "cod": "1,5-cyclooctadiene, C8H12"}, "face": "Rh(211)", "about": "Part of a network of reactions for the thermal atomic layer deposition of Rh on itself. The slab was cut from the crystal at rev-vdW-DF2's lattice (a = 3.811 Å), and is 8.4 Å thick, with its lowest 50% of atoms held. It has (111) terraces three atoms wide, between (100) steps. In rev-vdW-DF2's tests of this slab with Cl, CO and an adatom, a finer k-mesh than the energies' moved an energy of adsorption by up to 0.02 eV (1.3%), a wider cell (where the site was the same) by 0.006 eV (0.4%), and more held layers by 0.03 eV (1.7%), where the percentages are of those energies' mean size. The clean slab has no moment in rev-vdW-DF2, but r²SCAN+rVV10 has a magnetic state that is 2 meV an atom lower, which isn't used.", "method": "Plane-wave PAW DFT in our DFT code. rev-vdW-DF2 made the structures and vibrations, from starts that learned potentials proposed, and r²SCAN+rVV10, optB88-vdW and RPBE are single points on those structures. optB88-vdW is close kin to rev-vdW-DF2, so their agreement shows little. RPBE has no dispersion, so it binds large fragments too weakly, to the slab and to each other. A star marks what is adsorbed. Energies are electronic, with no zero-point energy unless they say so. PET-MAD ran with D3 dispersion. The slab is Rh120, with its lowest 60 atoms held, in a cell of 1.78 nm² by 27.5 Å, with a dipole correction. Its k-mesh is 2×2 shifted for structures and 2×2 shifted for energies, which are extrapolated from a Gaussian smearing of 0.2 eV. Each energy had a search for lower electronic states. rev-vdW-DF2's also tested for a magnet, and the other methods have spin only where it found one. In a bond or a structure the slab's atoms are marked (s) and the layer's (l), and z is from the slab's highest atom under the layer alone. Atoms count as bonded within 1.22 times the sum of their covalent radii plus 0.1 Å, and hollows of different stacking aren't told apart. Wavenumbers are with the slab held still, so by the reduced mass the stretch of a bond to one of its atoms is too low, by up to about half where that atom is much the lighter. The layer is held still too, so the stretch of a heavy atom's bond to one of its light atoms can be several times too low. The layer's copies are spectators, and whatever the equation names is added to them. Every structure has that same count, which stay whole on the slab but are arranged anew, and its energy is taken against the layer alone, as its own search arranged it, which needn't be the lowest way. What is added can squeeze the spectators into the rest of a small cell, which can cost more than on a wide face at this coverage. Only a metal atom that is added, bare or in a complex, may bond to spectators, and not if one of its ligands is their like. Any other bond to one counts as another species, and so as another step. Whether such a layer would form, or last at a process's temperature, isn't tested here. Each reactant and product is at its lowest found, in a cell of its own with the whole layer. But Rh(acac)(cod)* was sought by landing the free molecule, so a lower form may lie behind a barrier. A path may pass through such a form, and the values still count from the given one.", "the_layer_alone_in_rev-vdW-DF2": {"copies_by_their_bonds": {"H to 2 Rh": 10, "H to 3 Rh": 10}}, "search": "The learned potential PET-MAD began 32 scans, tried tops in 64 further arrangements of the spectators, and refined the lowest. A further search put DFT's top on the clean face among the spectators. DFT tried only the lowest few paths, and a lower one may exist. Moves between sites, of the spectators too, are taken to be faster than the step.", "known_errors": ["Against 15 barriers of small molecules on Ru, Rh, Ir and NiAl, derived from measurements (three are those of functionals that match molecular beams, one of them RPBE), the mean absolute error was 0.41 eV (46% of the mean size) in rev-vdW-DF2, 0.50 (55%) in r²SCAN+rVV10, 0.35 (39%) in optB88-vdW and 0.16 (18%) in RPBE. On average rev-vdW-DF2 put the 7 from the gas 0.56 eV (77%) too low, the 5 splittings on the surface 0.29 eV (31%) too low and the 3 recombinations 0.28 eV (22%) too high. In rev-vdW-DF2, 29 differences between them of over 0.2 eV (0.87 on average) were 58% off, and 86% had the right sign. So rev-vdW-DF2 missed our pass mark (0.2 eV and 25%, with differences under 50% off and 85% right in sign). RPBE met it. Trends between faces are barely tested. No measured case had a halogen, a precursor or a large ligand, or was on Mo or a silicide.", "In all 26 whole reactions that were checked against tabulated enthalpies (of metal halides, carbonyls and RuO₄), all four methods put the way from the gaseous precursor to the film too far uphill, by a mean 1.6 to 1.9 eV a molecule (47% to 57% of the mean size). Their spread doesn't show this error, and how it's shared among the steps is unknown.", "That check is of clean faces. Among spectators only two values were checked, water's binding among O on Ru and CO's barrier to burning among O on Rh (with 0.44 of a layer, against the measured 0.5), and the mean absolute error was 0.18 eV (20% of the mean size) in rev-vdW-DF2, 0.33 (37%) in r²SCAN+rVV10, 0.18 (21%) in optB88-vdW and 0.27 (30%) in RPBE. These are too few for a pass.", "A lower arrangement may exist. A fragment that is no step's reactant has seldom had such a start.", "Of 161 random states and tops on covered faces, a search twice as long from another seed found one lower by over 0.1 eV for 29 (18%), by 1.12 eV at most, and only a higher one for 25. It found one for 1 of the 2 that had none.", "In 14 random cases with no spin in the narrower cells, VASP's r²SCAN+rVV10 gave the saddles' heights over their two ends within 0.008 eV of this program's on average (1.0% of their mean size), and 0.04 eV at worst."], "outcome": "On the lowest proposed path DFT couldn't converge this step's saddle, so the barrier is only an estimate, which may be too high or too low. The top is no stationary point: DFT relaxed it with its reacting coordinates held where PET-MAD's path was highest, and with springs on any other bond within the adsorbate that was about to part. ", "top_above_the_reactants_eV": {"clean": {"rev-vdW-DF2": 0.23, "r²SCAN+rVV10": 0.29, "optB88-vdW": 0.22, "RPBE": 0.25}}, "top_above_the_free_molecule_eV": {"clean": {"rev-vdW-DF2": -3.28, "r²SCAN+rVV10": -3.96, "optB88-vdW": -3.24, "RPBE": 0.09}}, "in_rev-vdW-DF2": {"apart": {"Rh(acac)(cod)*": "Rh to 5 Rh; C to 1 Rh (×3); O to 1 Rh (×2); C to 2 Rh; H to 1 Rh"}, "at_the_top": {"bonds_to_the_slab_Å": {"Rh1–Rh(s)": [2.69, 2.71, 2.8], "O7–Rh(s)": [2.15], "C8–Rh(s)": [2.17], "C10–Rh(s)": [2.19], "O15–Rh(s)": [2.07]}, "own_bonds_Å": {"C2–C6": 1.5, "C6–O7": 1.27, "C6–C8": 1.45, "C8–C10": 1.46, "C10–C11": 1.51, "C10–O15": 1.33, "Rh1–C16": 2.19, "Rh1–C18": 2.16, "C16–C18": 1.41, "C18–C20": 1.51, "C20–C23": 1.54, "Rh1–C26": 2.14, "C23–C26": 1.52, "Rh1–C28": 2.11, "C26–C28": 1.42, "C28–C30": 1.51, "C16–C33": 1.51, "C30–C33": 1.54}, "bader_charge_e": -0.03, "bader_charges_e": {"Rh1": 0.42, "C2": -0.0, "C6": 0.82, "O7": -1.08, "C8": -0.12, "C10": 0.6, "C11": 0.03, "O15": -1.03, "C16": -0.09, "C18": -0.06, "C20": 0.05, "C23": 0.05, "C26": -0.08, "C28": -0.08, "C30": 0.06, "C33": 0.05}, "work_function_eV": {"the_layer_alone": 5.7, "with_it": 4.39}, "wavenumbers_cm-1": "34 41 42 56 67 71 82 93 95 98 125 161 173 184 193 207 224 243 259 276 307 311 340 366 371 406 431 463 478 484 524 539 566 619 659 677 764 768 808 818 822 843 858 871 875 893 933 959 961 962 978 985 991 992 997 1052 1069 1137 1140 1158 1165 1188 1199 1214 1226 1250 1278 1283 1312 1321 1331 1348 1352 1360 1370 1400 1412 1413 1415 1420 1425 1436 1447 1462 1465 1471 2899 2900 2927 2928 2938 2952 2954 2960 2974 2993 2995 2997 3003 3025 3032 3033 3041 3047 3052", "to_the_nearest_spectators_Å": ["H27–H(l) 2.08", "Rh1–H(l) 2.25", "H29–H(l) 2.27"]}}, "notes": ["Where a top lies below the reactants or the products, the barrier is only the rise to the higher of those.", "In RPBE the reactant lies above the free molecule at this structure, so barriers and rates from that state mean little there."], "doubts": ["The barrier to getting through the layer from the gas has no estimate here, and may be what limits this step."], "run_times": ["a search for a fragment's layers with the learned potential PET-MAD (162 atoms): 3,652 s on 16 vCPUs (AMD EPYC).", "anneals by molecular dynamics, and relaxations with a learned potential, and not DFT (140 atoms): 106 s on one shared H100.", "relaxations with a learned potential, and not DFT (140 atoms): 1 s on one shared H100.", "rev-vdW-DF2 relaxation of a slab in our DFT code, 4 runs (140 atoms): 114 to 231 s each on 16 vCPUs (AMD EPYC).", "rev-vdW-DF2 single point on a slab in our DFT code, with a search for lower electronic states, 4 runs (140 to 175 atoms): 77 to 1,601 s each on 16 vCPUs (AMD EPYC, Intel Xeon).", "a search for a fragment's poses with the learned potential PET-MAD (155 atoms): 2,779 s on 16 vCPUs (AMD EPYC).", "a search for a step's saddles with the learned potential PET-MAD, 3 runs (155 to 175 atoms): 1,112 to 5,229 s each on 16 vCPUs (AMD EPYC, Intel Xeon).", "a search for a fragment's poses among spectators with the learned potential PET-MAD (175 atoms): 2,094 s on 16 vCPUs (AMD EPYC).", "rev-vdW-DF2 search for a saddle and its ends in our DFT code, with the learned potential PET-MAD choosing the steps (175 atoms): 18,059 s on 16 vCPUs (AMD EPYC).", "r²SCAN+rVV10 single point on a slab in our DFT code, with a search for lower electronic states, 2 runs (140 to 175 atoms): 224 to 708 s each on 16 vCPUs (AMD EPYC, Intel Xeon).", "optB88-vdW single point on a slab in our DFT code, with a search for lower electronic states, 2 runs (140 to 175 atoms): 86 to 290 s each on 16 vCPUs (AMD EPYC, Intel Xeon).", "RPBE single point on a slab in our DFT code, with a search for lower electronic states, 2 runs (140 to 175 atoms): 63 to 97 s each on 16 vCPUs (AMD EPYC).", "rev-vdW-DF2 force constants of an adsorbate by finite differences in our DFT code, 6 runs (175 atoms): 1,405 to 6,028 s each on 16 vCPUs (AMD EPYC, Intel Xeon)."]}